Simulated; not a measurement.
{"formula": "V5O12", "space_group": "P1", "property": "spontaneous polarisation and its reversal", "method": {"name": "r²SCAN+U (U = 1 eV on V), by the Berry phase along a path from a relaxed non-polar structure, at 0 K", "program": "The DFT code, with our own scripts for that structure, the path, the branch and the barrier", "known_error": "No measurement tests this route's polarisation, but those of 22 ferroelectric phases were typically 28% from the measured ones in our tests."}, "notes": ["The polarisation by this route is the change from the reference, a non-polar structure halfway to the reversed crystal, on the one branch that the Berry phase follows over 10 points of a path from there to the crystal, which are interpolated and not relaxed. It is the charge that this route carries, and one that moves other atoms, or turns whole molecules, can give another size or the opposite sign.", "The components add as vectors along the cell's oblique axes, and so aren't projections.", "References were sought only in the crystal's primitive cell. An antipolar order that needs a larger cell wasn't tried, and could lie far lower, even below the crystal.", "The remaining notes are on the crystal's structure and ground state.", "r²SCAN+U can choose the wrong magnetic order, or give one to a crystal that really has none.", "A U can give moments to a compound with one d electron that really has none, as it does the metal SrVO₃, and VO₂, whose ions really pair."], "caution": "Some of these results are doubtful; see the notes after them.", "structure": {"cell": {"a": 4.881, "b": 5.249, "c": 7.34, "alpha": 97.12, "beta": 90.06, "gamma": 91.31}, "sites": [["V", "1a", 0, 0, 0], ["V", "1a", 0.0229, 0.4287, 0.2923], ["V", "1a", 0.479, 0.9026, 0.7592], ["V", "1a", 0.5374, 0.8991, 0.293], ["V", "1a", 0.9678, 0.4048, 0.7535], ["O", "1a", 0.106, 0.3676, 0.5431], ["O", "1a", 0.1688, 0.7081, 0.8604], ["O", "1a", 0.1849, 0.0233, 0.1988], ["O", "1a", 0.3008, 0.1649, 0.8542], ["O", "1a", 0.3223, 0.5507, 0.2442], ["O", "1a", 0.3928, 0.8805, 0.5426], ["O", "1a", 0.6821, 0.8615, 0.037], ["O", "1a", 0.6824, 0.5531, 0.7288], ["O", "1a", 0.6885, 0.1776, 0.3459], ["O", "1a", 0.8132, 0.0619, 0.7523], ["O", "1a", 0.831, 0.6831, 0.3445], ["O", "1a", 0.9073, 0.3363, 0.046]], "relaxed_in": "r²SCAN+U (U = 1 eV on V)", "starting_structure": "a calculated one from the Alexandria database"}, "values": {"spontaneous_polarisation_μC_per_cm2": null, "switching_barrier_upper_bound_meV_per_atom": 304, "polar_well_depth_upper_bound_meV_per_atom": null, "ideal_switching_field_upper_bound_MV_per_cm": null, "polarisation_by_this_route_μC_per_cm2": 38.2, "its_components_along_the_axes_μC_per_cm2": {"a": -9.1, "b": -9.7, "c": 34.7}, "quanta_between_branches_μC_per_cm2": {"a": 41.9, "b": 45.1, "c": 63.0}, "shifts_along_the_polarisation_Å": {"V1": 0.48, "V2": -0.14, "V3": -0.26, "V4": -0.09, "V5": 1.36, "O1": 0.03, "O2": 0.0, "O3": 0.04, "O4": 0.01, "O5": 0.05, "O6": -0.16, "O7": 0.04, "O8": 0.05, "O9": 0.0, "O10": 0.16, "O11": -0.27, "O12": 0.06}, "reference_band_gap_eV": 0.16, "reference_energy_above_the_crystal_meV_per_atom": null, "reference_structure": {"space_group": "P-1", "cell": {"a": 4.789, "b": 5.275, "c": 7.084, "alpha": 93.22, "beta": 91.02, "gamma": 92.78}, "sites": [["V", "1a", 0, 0, 0], ["V", "1b", 0, 0, 0.5], ["V", "1e", 0.5, 0.5, 0], ["V", "2i", 0.4816, 0.7834, 0.3351], ["O", "2i", 0.161, 0.0093, 0.7405], ["O", "2i", 0.1717, 0.6928, 0.4311], ["O", "2i", 0.1953, 0.2998, 0.0532], ["O", "2i", 0.3286, 0.8075, 0.0898], ["O", "2i", 0.3322, 0.148, 0.4284], ["O", "2i", 0.3792, 0.4894, 0.7469]]}}, "ground_state": {"method": "r²SCAN+U", "program": "dft", "energy_above_hull_meV_per_atom": 67, "magnetic_order": "ferromagnetic", "kind_of_order_is_decided_in_this_method": false}, "notes_on_the_results": {"notes": ["The polarisation is given as this route's and not as the crystal's, since a path with a barrier of over 300 meV per atom doesn't show that a field could reverse the crystal.", "Relaxed with its symmetry held, the reference came out 108 meV per atom above the crystal. It is given with its own axes, origin and order of sites.", "The shifts of the crystal's sites run from the reference to the crystal, and are measured from the mean of the O atoms. The largest shift in any direction is 1.67 Å, of V.", "The path has a hump, 42% of the way from the crystal to the reference. It may be far smaller or absent on a better path, and another route could be easier. Without the hump, the barrier would be the reference's own height.", "The ideal field, which is too unsure to be given as a value, came out as at most 418 MV/cm, from the path's steepest slope of the energy against the polarisation, with the whole crystal turning over at once. Real crystals switch at far lower fields, by moving the walls between domains, if they don't break down first.", "The path has a gap at every point that was calculated.", "With a U this crystal's electrons have several states, which weren't searched again in the reference. That could therefore lie lower, so its energy, the well's depth and the field aren't given as values. Where a reference slides back into the crystal, it is relaxed again from a symmetric filling of the orbitals, which can leave it tens of meV per atom too high.", "The remaining notes are on the crystal's structure and ground state.", "Another structure of this formula, one from the Materials Project in space group P2_1/c, lies 39 meV per atom below the crystal.", "The magnetic order is undecided, since the lowest states are too close to rank with confidence.", "The gap depends on the order: in r²SCAN+U and on the same k-points, another state, with opposed spins and no net moment, has a gap that is 0.10 eV wider."]}, "run_times": {"this_property": ["r²SCAN+U relaxation, 2 runs (17 atoms, spin-polarised): 27 s (108 k-points, 3 steps) and 51 s (60 k-points, 10 steps) on 16 vCPUs (AMD EPYC).", "r²SCAN+U single point (17 atoms, 224 k-points, spin-polarised): 42 s on 16 vCPUs (AMD EPYC).", "r²SCAN+U single point with band energies, 3 runs (17 atoms, 224 k-points, spin-polarised): from 44 s (bands at 51 k-points) to 69 s (bands at 355 k-points) on 16 vCPUs (AMD EPYC), summing to 2.7 min.", "r²SCAN+U single point with Berry-phase polarisation, 12 runs (17 atoms, 144 k-points, spin-polarised): 24 to 36 s each on 16 vCPUs, summing to 5.6 min.", "Together these used 2.8 vCPU-hours."]}}